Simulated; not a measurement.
{"formula": "CaLaNi4Ge2", "space_group": "P-6m2", "property": "orbital make-up of the electronic states", "method": {"name": "r²SCAN, with Löwdin's projections of the states", "program": "our DFT code", "known_error": "In our tests on 61 crystals, our DFT code and VASP agreed within 0.05 eV on a centre and 1 point on a share nine times in ten, but another choice of orbitals often changes a share by 10 to 60% of itself, and typically moves a centre by 0.1 eV, or by 0.3 for an early metal's d and 0.7 for a metal's p."}, "notes": ["Our DFT code projects the states on free atoms' orbitals, made orthogonal by Löwdin's method, and our own script averages over energy, so counts and shares are approximate.", "A shell's centre is the mean energy of the middle 80% of its filled states, over all its element's atoms, and its marks are the means around their 10% and 90% points. Its count includes its share of the bonds, so a formally empty shell has one too.", "Energies are from the Fermi level, and states are counted down to −12 eV, or −17 for La 5d, Ge 4s and Ge 4p. A shell may have gaps between its marks, so its centre is a mean and needn't be a level. Weight in a distant band can pull a mark far out, and the centre too.", "Densities of states are of both spins, and are converged to about 5%, except beside narrow peaks and in dips. Those at the Fermi level are averaged over about 0.1 eV, so beside a steep edge they take in its tail.", "The rest of the states lies in shells that aren't named, such as most elements' outer s, or in no orbital, as between the atoms. Most metals' empty p shells aren't projected on, so their neighbours' counts and shares take in part of that weight.", "The empty d shell of Ca is projected on for the shares, and not for the counts.", "The d shells of Ca and La are wide enough to take in part of the neighbours' states, so their weight in the filled states and at the Fermi level can be too high.", "The f shell of La is empty in the free atom, so its count is mixed in from other states, and its weight in the filled states and at the Fermi level depends much on the projection."], "structure": {"cell": {"a": 4.083, "c": 9.822}, "sites": [["Ca", "1a", 0, 0, 0], ["La", "1d", "1/3", "2/3", 0.5], ["Ni", "2g", 0, 0, 0.2899], ["Ni", "2h", "1/3", "2/3", 0.2076], ["Ge", "2i", "2/3", "1/3", 0.2445]], "relaxed_in": "r²SCAN", "starting_structure": "a calculated one from the Open Quantum Materials Database"}, "values": {"filled_shells": {"La 5d": {"electrons_per_atom": 2.1, "centre_eV": -2.49, "lower_mark_eV": -6.8, "upper_mark_eV": -0.4}, "La 4f": {"electrons_per_atom": 0.2, "centre_eV": -1.78, "lower_mark_eV": -4.1, "upper_mark_eV": -0.4}, "Ni 3d": {"electrons_per_atom": 8.9, "centre_eV": -1.96, "lower_mark_eV": -3.5, "upper_mark_eV": -0.9}, "Ge 4s": {"electrons_per_atom": 1.5, "centre_eV": -9.5, "lower_mark_eV": -10.4, "upper_mark_eV": -5.7}, "Ge 4p": {"electrons_per_atom": 3.4, "centre_eV": -3.5, "lower_mark_eV": -5.6, "upper_mark_eV": -0.7}}, "states_at_the_fermi_level_per_eV_per_atom": 0.58, "mean_states_per_eV_per_atom_in_ranges_from_the_fermi_level": {"−1.5 to 0 eV": 1.35, "−0.3 to 0 eV": 0.63, "0 to 0.3 eV": 0.55, "0 to 1.5 eV": 0.56}, "shares_at_the_fermi_level_percent": {"Ni 3d": 47, "Ge 4p": 18, "La 5d": 15, "Ca 3d": 5, "La 4f": 1, "Ge 4s": 1, "the rest": 12}, "states_at_the_fermi_level_per_eV_per_atom_of_its_element": {"Ca 3d": 0.24, "La 5d": 0.7, "La 4f": 0.06, "Ni 3d": 0.55, "Ge 4s": 0.023, "Ge 4p": 0.41}}, "ground_state": {"method": "r²SCAN", "program": "our DFT code", "energy_above_hull_meV_per_atom": 25, "magnetic_order": "none"}, "notes_on_the_results": {"notes": ["Within 1.5 eV of the Fermi level the density of states, per eV and atom and averaged over about 0.1 eV, is highest (3.63) at −1.20 eV. It stays above half of that from −1.48 to −1.02 eV. Within 1.5 eV of the Fermi level it is lowest (0.36) at +1.30 eV."]}, "run_times": {"this_property": ["Our DFT code, r²SCAN single point with density of states, 2 runs (8 atoms, 400 k-points, 2,527-point k-mesh for the density of states): 76 to 81 s each on 4 vCPUs (AMD EPYC).", "Of these, the runs added for the analysis of the shells (methods run: r²SCAN) used 5.1 vCPU-minutes.", "Of these, the runs added for the analysis of the Fermi level (methods run: r²SCAN) used 5.4 vCPU-minutes.", "A calculation may also rest on runs that weren't added for it."]}}